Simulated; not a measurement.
{"formula": "Bi", "space_group": "Im-3m", "property": "electron–phonon coupling and superconductivity", "method": {"name": "An attempt at harmonic phonons and their coupling to the electrons by linear response in PBEsol, with spin–orbit coupling", "program": "dft", "known_error": "In our tests on 11 heavy superconductors it gave 0.4 to 3.4 times the measured transition temperatures, and typically 0.8 times."}, "notes": ["The second relaxation and the linear response have no dispersion forces.", "The second relaxation has no spin–orbit coupling.", "It's in PBEsol since we don't run r²SCAN's linear response with spin–orbit coupling."], "caution": "The crystal's structure or ground state is in some doubt; see the notes after the results.", "values": {"electron_phonon_coupling_lambda": null, "superconducting_temperature_K": null}, "structure": {"cell": {"a": 3.939}, "sites": [["Bi", "2a", 0, 0, 0]], "relaxed_in": "r²SCAN+rVV10", "starting_structure": "a calculated one from the Materials Project"}, "ground_state": {"method": "r²SCAN+rVV10", "program": "dft", "energy_above_hull_meV_per_atom": 187, "magnetic_order": "none"}, "notes_on_the_results": {"notes": ["No value is given. In PBEsol it has an imaginary harmonic phonon, of 3.0i meV at q = (0.5, 0.5, 0) in the reciprocal axes of the cell that is given. The crystal may distort, or be held by its atoms' own motion, or the functional may be wrong. A mode this small can also come from too few k-points. In that phonon, Bi has 100% of the atoms' mean square displacement. Of the mean square motion between Bi and its nearest neighbours (Bi), 33% is along the bonds and the rest across them. For the linear response, the crystal was first relaxed again in PBEsol, where its volume is 1.7% smaller.", "The remaining notes are on the crystal's structure and ground state.", "Another structure of this formula, a measured one (COD 9009658) in space group R-3m, lies 187 meV per atom below the crystal."]}, "run_times": {"this_property": ["PBEsol single point (1 atom, 7×7×7 k-mesh): 2 s on 4 vCPUs (AMD EPYC).", "PBEsol relaxation, 2 runs (1 atom): 4 s (15×15×15 k-mesh, 5 steps) and 6 s (20×20×20 k-mesh, 4 steps) on 4 vCPUs (AMD EPYC).", "PBEsol+SOC DFPT electron–phonon coupling with its ground state, Boltzmann resistivity and Eliashberg equations, stopped early after an imaginary phonon (1 atom, 12×12×12 k-mesh, 4×4×4 q-mesh): 46 s on 16 vCPUs (Intel Xeon).", "Together these used 13 vCPU-minutes."]}}